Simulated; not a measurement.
{"formula": "TiV", "space_group": "P4/nmm", "property": "magnetic moments under pressure", "method": {"name": "r²SCAN, from cells of slightly less and more volume with the shape and atoms relaxed, at 0 K", "program": "dft", "known_error": "In our tests of r²SCAN on three strongly magnetic metals, the net moment's fall with pressure was within 12% of the measured one in two of them, but three times too small in YFe₂, and in 29 crystals whose d ln m/d ln V was 1 or more, another meta-GGA found no magnetic order in half, and typically differed by a factor of two in the rest."}, "notes": ["r²SCAN can give V, Cr or Mn moments that are too large, or that the real metal lacks, and may then make it far too soft. In one test, on ten metals in which a third or more of the atoms were of those elements and had at least 1 μB, three bulk moduli were 24 to 43% below the measured ones, and the rest within 18%.", "The remaining notes are on the crystal's structure and ground state.", "r²SCAN can give a metal moments that are too large, or that the real one lacks, and can choose the wrong order.", "r²SCAN's large moments on V made several metals' volumes over 5% too large in our tests."], "caution": "The crystal's structure or ground state is in some doubt; see the notes after the results.", "structure": {"origin_choice": 2, "cell": {"a": 3.121, "c": 6.507}, "sites": [["Ti", "2c", 0.25, 0.25, 0.1399], ["V", "2c", 0.25, 0.25, 0.6137]], "relaxed_in": "r²SCAN", "starting_structure": "a calculated one from the Alexandria database"}, "values": {"log_moment_slope_with_log_volume": 2.92, "hydrostatic_bulk_modulus_GPa": 104}, "ground_state": {"method": "r²SCAN", "program": "dft", "energy_above_hull_meV_per_atom": 44, "magnetic_order": "antiferromagnetic"}, "notes_on_the_results": {"notes": ["With 2% less and more volume (steps of 0.02 in ln V), and the shape and atoms relaxed, in the same magnetic order, the pressure changes by +2.13 and −2.04 GPa, which is a bulk modulus of 104 GPa. Each 1% of volume changes a by 0.34% and c by 0.32%.", "The integral of the spin density's size, which is 1.25 μB per atom, changes by −6.17% when squeezed and by +5.50% when stretched, so d ln m/d ln V is 2.92.", "The remaining notes are on the crystal's structure and ground state.", "In its magnetic order, a distortion strains the crystal by up to 1.9%, which is averaged out in the structure that is given."]}, "run_times": {"this_property": ["r²SCAN relaxation in a fixed cell, 6 runs (8 atoms, 720 k-points, spin-polarised): from 11 s (1 step) to 58 s (4 steps) on 16 vCPUs, summing to 3.0 min."]}}